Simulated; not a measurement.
{"formula": "Sr(N3)F", "space_group": "P2_1/m", "property": "orbital make-up of the electronic states", "method": {"name": "r²SCAN, with Löwdin's projections of the states", "program": "our DFT code", "known_error": "In our tests on 61 crystals, our DFT code and VASP agreed within 0.05 eV on a centre and 1 point on a share nine times in ten, but another choice of orbitals often changes a share by 10 to 60% of itself, and typically moves a centre by 0.1 eV, or by 0.3 for an early metal's d and 0.7 for a metal's p."}, "notes": ["Our DFT code projects the states on free atoms' orbitals, made orthogonal by Löwdin's method, and our own script averages over energy, so counts and shares are approximate.", "A shell's centre is the mean energy of the middle 80% of its filled states, over all its element's atoms, and its marks are the means around their 10% and 90% points. Its count includes its share of the bonds, so a formally empty shell has one too.", "What a shell has below the lowest energy that is counted, as in the 2s bands of N, O and F, is left out, so its count can be short.", "Energies are from the valence-band top, and states are counted down to −12 eV. A shell may have gaps between its marks, so its centre is a mean and needn't be a level. Weight in a distant band can pull a mark far out, and the centre too.", "The shares of the highest filled and the lowest empty state are means over any states that are degenerate with them. Those within 0.3 eV can differ, since a flatter band nearby can outweigh that state.", "The rest of the states lies in shells that aren't named, such as most elements' outer s, or in no orbital, as between the atoms. Most metals' empty p shells aren't projected on, so their neighbours' counts and shares take in part of that weight.", "The empty d shell of Sr is projected on for the shares, and not for the counts.", "The d shell of Sr is wide enough to take in part of the neighbours' states, so its weight in the filled states can be too high.", "The remaining notes are on the crystal's structure and ground state.", "r²SCAN makes azides too stable beside N₂. So an azide can seem stable though the real one would release energy by giving off N₂.", "The gap in r²SCAN is typically 20 to 30% too narrow, by our tests."], "structure": {"cell": {"a": 5.57, "b": 3.91, "c": 6.723, "beta": 100.08}, "sites": [["Sr", "2e", 0.1685, 0.25, 0.3075], ["N", "2e", 0.1414, 0.25, 0.8831], ["N", "2e", 0.3373, 0.25, 0.8403], ["N", "2e", 0.5307, 0.25, 0.7966], ["F", "2e", 0.8076, 0.25, 0.4714]], "relaxed_in": "r²SCAN", "starting_structure": "a calculated one from the Alexandria database"}, "values": {"filled_shells": {"N 2p": {"electrons_per_atom": 3.3, "centre_eV": -4.12, "lower_mark_eV": -7.1, "upper_mark_eV": -0.2}, "F 2p": {"electrons_per_atom": 5.8, "centre_eV": -2.82, "lower_mark_eV": -3.2, "upper_mark_eV": -2.4}}, "shares_within_0.3_eV_of_the_valence_band_top_percent": {"N 2p": 94, "Sr 4d": 2, "F 2p": 2, "the rest": 2}, "shares_within_0.3_eV_of_the_conduction_band_bottom_percent": {"N 2p": 66, "Sr 4d": 22, "F 2p": 1, "the rest": 11}, "shares_of_the_highest_filled_state_percent": {"N 2p": 97, "Sr 4d": 1, "the rest": 1}, "shares_of_the_lowest_empty_state_percent": {"N 2p": 65, "Sr 4d": 20, "the rest": 15}}, "ground_state": {"method": "r²SCAN", "program": "our DFT code", "energy_above_hull_meV_per_atom": 77, "magnetic_order": "none"}, "run_times": {"this_property": ["Our DFT code, r²SCAN single point with density of states, 2 runs (10 atoms, 140 k-points, 1,260-point k-mesh for the density of states): 14 to 15 s each on 16 vCPUs (AMD EPYC).", "Of these, the runs added for the analysis of the shells (methods run: r²SCAN) used 3.7 vCPU-minutes.", "Of these, the runs added for the analysis of the band edges (methods run: r²SCAN) used 4.0 vCPU-minutes.", "A calculation may also rest on runs that weren't added for it."]}}